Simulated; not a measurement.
{"material": "amorphous Mo₇₀B₃₀", "nominal_atomic_percent": {"B": 30.0, "Mo": 70.0}, "how_its_cells_were_made": "The learned potential PET-MAD-S 1.6 cooled 6 melts of about 100 atoms (starting temperature 3900 to 4200 K) at 110 K/ps, with its pressure corrected to DFT's, to 45% of their starting temperature, and then to 300 K in a few ps. VASP, in r²SCAN at one k-point, without spin, then relaxed each glass's atoms and volume at 0 K. So fast a quench leaves more disorder than a real glass has, and the composition may really crystallise or unmix.", "cell": "Number 2 of 6. One cell's values scatter about the glass's.", "atoms_in_the_cell": {"B": 30, "Mo": 70}, "structure": {"method": "A learned potential's quench, relaxed in r²SCAN by VASP.", "cubic_cell_side_angstrom": 10.926, "positions_angstrom": {"B": [[5.77, 6.31, 8.04], [10.87, 9.19, 5.14], [3.18, 3.2, 6.18], [1.51, 9.2, 2.43], [0.75, 4.82, 1.83], [1.17, 3.87, 9.29], [4.65, 10.29, 1.61], [9.43, 3.69, 4.09], [9.99, 6.31, 7.15], [8.06, 3.76, 8.07], [0.02, 2.5, 9.39], [0.19, 6.55, 10.28], [3.25, 0.25, 9.66], [8.22, 7.0, 0.23], [8.81, 3.66, 0.11], [3.95, 0.3, 5.22], [0.37, 6.27, 5.94], [10.36, 8.76, 3.39], [4.38, 10.89, 6.86], [9.96, 7.78, 0.26], [6.27, 2.59, 1.58], [4.01, 6.03, 1.01], [4.59, 3.16, 9.83], [1.29, 10.02, 7.98], [10.57, 1.32, 2.13], [7.11, 2.17, 7.9], [5.65, 7.2, 6.52], [5.68, 10.22, 7.91], [2.1, 3.61, 1.76], [5.04, 7.55, 9.21]], "Mo": [[6.87, 7.43, 4.76], [1.07, 5.9, 8.19], [3.18, 4.12, 8.19], [3.74, 8.12, 1.91], [2.09, 5.02, 5.58], [6.86, 8.38, 8.17], [6.83, 0.43, 1.25], [0.53, 10.77, 3.72], [9.65, 1.62, 4.85], [4.68, 1.2, 3.11], [6.3, 9.21, 2.8], [9.32, 1.89, 7.98], [4.83, 5.38, 9.98], [9.38, 1.2, 10.85], [1.49, 7.8, 4.3], [7.98, 5.24, 3.98], [6.03, 7.43, 0.44], [9.76, 5.5, 0.86], [2.51, 2.33, 10.16], [8.64, 9.69, 4.97], [7.47, 5.47, 9.62], [0.76, 0.44, 9.67], [6.17, 3.49, 3.57], [2.54, 1.03, 7.52], [10.71, 5.67, 3.63], [2.37, 9.73, 5.96], [8.63, 7.66, 2.41], [7.49, 0.29, 6.71], [5.35, 6.04, 2.95], [10.81, 0.12, 6.57], [4.03, 7.38, 4.72], [5.17, 9.67, 10.31], [6.85, 2.78, 10.32], [5.56, 9.53, 5.65], [5.13, 5.06, 5.79], [9.95, 4.49, 9.14], [4.3, 3.75, 1.22], [0.57, 3.1, 3.42], [9.49, 7.31, 5.14], [2.08, 1.33, 1.9], [0.16, 3.01, 0.6], [10.08, 4.35, 6.1], [2.1, 1.62, 4.91], [3.53, 3.57, 3.87], [0.85, 8.61, 9.71], [0.84, 2.87, 7.26], [2.59, 10.0, 0.48], [7.07, 0.94, 4.13], [3.57, 6.83, 7.51], [4.96, 1.3, 8.58], [4.64, 1.29, 0.32], [5.81, 3.92, 7.97], [9.33, 7.28, 9.05], [10.72, 9.86, 1.04], [0.87, 7.32, 1.49], [5.09, 2.03, 5.91], [0.36, 8.22, 7.06], [7.76, 5.82, 6.92], [2.01, 5.14, 10.91], [8.87, 10.71, 2.57], [2.57, 5.63, 2.78], [9.6, 9.92, 8.7], [3.07, 7.44, 10.31], [8.1, 9.26, 0.11], [3.3, 10.02, 3.51], [8.57, 2.72, 2.15], [7.01, 4.91, 1.2], [3.5, 9.38, 8.35], [7.29, 0.26, 9.33], [7.64, 3.19, 5.85]]}}, "density": {"method": "The volume that VASP's r²SCAN gave after the learned potential's quench.", "known_error": "Against 31 measured amorphous metals it was 3% high on average, and its root-mean-square error in a change was 9%.", "g_per_cm3": 8.96}, "resistivity": {"method": "Calculated by the Kubo–Greenwood formula, in r²SCAN without spin, by our plane-wave PAW DFT code, at 500 eV on a shifted 3×3×3 mesh. The formula's delta function is broadened to a half-width of 0.1 eV at 1/e of its height. The conductivity is averaged over the axes. The structure is VASP's relaxed one, with no thermal motion, so the temperature enters only by the Fermi function. Spin–orbit coupling, localisation beyond the cell, and a real sample's impurities, voids and surfaces are left out.", "known_error": "It narrowly missed our bar on 93 measured amorphous metals with under 40% of Mn, Fe and Co. It was about 10% low on average, and the root-mean-square error of the logarithm was 26% (32% among films), against 53% for one constant. By a split made afterwards, the 71 that are based on transition metals give 21% against 28%, with 83% of clearly different pairs in the right order, where our bar is 85%. All ten that measure over 300 µΩ cm came out at 0.4 to 0.7 of that. Only one of the 93 held nitrogen, and none was a boride or phosphide of an early transition metal.", "at_300_k_microohm_cm": 133.0, "at_other_broadenings_microohm_cm": {"0.05 eV": 141.0, "0.2 eV": 131.0, "0.4 eV": 128.0}, "notes_on_the_results": {"cautions": ["Among the checked alloys that were calculated at 100 to 200 µΩ cm, one constant did as well as this method (22%), so a small difference from another such alloy may not be real."]}}, "density_of_states": {"method": "Our sums over the same levels, in r²SCAN without spin, by our plane-wave PAW DFT code, each broadened by exp(−x²/s²) with s = 0.15 eV, and counting both spins.", "known_error": "It wasn't checked against measurements. A measured Sommerfeld coefficient is larger than the bare one, by the electrons' coupling to vibrations and spins.", "at_the_fermi_level_per_ev_and_atom": 0.55}, "run_times": ["r²SCAN ground state and Kubo–Greenwood sums in our DFT code (100 atoms): 169 s on 16 vCPUs (AMD EPYC)."]}